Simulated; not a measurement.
{"formula": "AmBr2", "space_group": "Pnma", "property": "electric field gradients and quadrupole couplings", "method": {"name": "r²SCAN+rVV10", "program": "dft", "known_error": "In our tests on 74 crystals, none a known magnet or with a U, 83 quadrupole couplings lay typically 10% from the measured ones, but small ones can be far off, and in four salts with nearly degenerate d orbitals Fe's Mössbauer splittings were mostly 1.6 to 3 times too large."}, "notes": ["The gradients are for atoms at rest. Vzz is the tensor's principal value of largest size. A coupling is the size of eQVzz/h, for the isotope's tabulated quadrupole moment Q (Stone, IAEA, INDC(NDS)-0833, 2021). A site's number counts its element's sites in the structure's order.", "Spin–orbit coupling is left out, which can move the gradients at and beside Am. In our tests it moved some heavy elements' by next to nothing, and Bi's in Bi₂Se₃ by over half.", "The gradients are those of the magnetic state, whose order, uneven filling of the orbitals or slight distortion can give a site a gradient or an asymmetry that the structure's symmetry forbids. Where it makes a site's atoms differ, the largest is given. An NQR line leaves out the hyperfine field of that order, which would split it.", "The remaining notes are on the crystal's structure and ground state.", "Nearly all the compounds of Am from which the hull is built are copies of like elements' compounds, so a missing competing phase is likelier than usual.", "In our tests against measurement, r²SCAN bound trivalent americium too weakly, by about 0.8 eV for each Am atom, and tetravalent by 0.4. So it can make americium divalent where it really isn't.", "r²SCAN puts the filled 5f levels of americium too high and the empty ones too low, so the real gap may be much wider than r²SCAN's, as it was by 1.5 to 2 eV in our tests of three dioxides.", "With spin–orbit coupling a gap in r²SCAN+rVV10 is usually too narrow, so it needn't be nearer the real one than the gap without.", "r²SCAN+rVV10 can choose the wrong magnetic order, or give one to a crystal that really has none."], "structure": {"cell": {"a": 11.178, "b": 4.524, "c": 7.687}, "sites": [["Am", "4c", 0.1739, 0.25, 0.1329], ["Br", "4c", 0.3822, 0.25, 0.8811], ["Br", "4c", 0.3933, 0.25, 0.3755]], "relaxed_in": "r²SCAN+rVV10", "starting_structure": "a guess, made by putting other elements into another crystal's structure, with its cell estimated from like compounds, by learned potentials and a fit to DFT's volumes"}, "values": {"sites": {"Am": {"Vzz_1e21_V_per_m2": null}, "Br1": {"Vzz_1e21_V_per_m2": -4.68, "asymmetry": 0.14, "Vzz_axis": "at 55° to its shortest bond (to Am)", "isotope": "79Br", "quadrupole_coupling_size_MHz": 34.9, "highest_NQR_line_MHz": 17.5}, "Br2": {"Vzz_1e21_V_per_m2": 3.08, "asymmetry": 0.26, "Vzz_axis": "at 25° to its shortest bond (to Am)", "isotope": "79Br", "quadrupole_coupling_size_MHz": 23.0, "highest_NQR_line_MHz": 11.6}}}, "ground_state": {"method": "r²SCAN+rVV10", "program": "dft", "energy_above_hull_meV_per_atom": 15, "magnetic_order": "ferromagnetic"}, "notes_on_the_results": {"notes": ["In 10²¹ V/m², Vzz comes out as −8.19 (asymmetry 0.32) at Am. That isn't given as a value, since the f shell may be partly filled, and this calculation can't be relied on for which of its orbitals are filled.", "By Löwdin's projections, Br1's p orbital along the axis of Vzz holds 1.81 electrons, and the two across it 1.76 each on average; Br2's p orbital along the axis of Vzz holds 1.75 electrons, and the two across it 1.78 each on average. These counts move charge from anions to cations, so they compare only between sites with like neighbours, and to about 0.03 electron. In our tests an imbalance of under 0.2 electron followed the gradient poorly.", "The remaining notes are on the crystal's structure and ground state.", "The crystal lies 15 meV per atom above another structure of this formula, one built by analogy with a form of EuBr₂, in space group P4/n."]}, "run_times": {"this_property": ["r²SCAN+rVV10 single point with electric field gradients (12 atoms, 96 k-points, spin-polarised): 17 s on 16 vCPUs (AMD EPYC).", "r²SCAN+rVV10 single point (12 atoms, 96 k-points, spin-polarised): 44 s on 16 vCPUs (Intel Xeon).", "Together these used 16 vCPU-minutes."]}}